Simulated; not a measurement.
{"subject": "A step of wet etching: the Si–Si bond of Si(OH)–Si at a corner of a ten-atom cage cut from silicon and capped with H, as on a (111) face, attacked in water by F⁻, with 3 further water molecules", "context": "The cluster is a free molecule that stands for one site of silicon, with no lattice to hold it. The etchant is met in ammonium fluoride and buffered HF. Clusters and etchants are crossed systematically, so this needn't be a workable etch, and one step's rate isn't a film's etch rate.", "cluster_smiles": "O[Si:1]12[SiH2][SiH]3[SiH2][SiH]([SiH2][SiH]([SiH2]3)[SiH2:2]1)[SiH2]2", "etchant_smiles": "[F-:3]", "numbered_atoms": "1 is the centre, 2 leaves it, and 3 or an atom like it attacks. Protons on N, O, S and halogens are free to move, so the names are of the starting forms.", "total_charge": -1, "method": {"search": "A learned potential (OrbMol-v2), with a correction for the solvent that we fitted to DFT, searched at random for the complexes, intermediates and saddles, with protons passing directly or by way of the other molecules. It kept only paths on which the named etchant breaks the named bond, though a water may bind the centre too, and which leave the cluster's other bonds whole. So an attack by another of the molecules, on another bond or on a capping group may be faster. Most of that search ran on a quicker network that we taught to copy the potential, which then refined the lowest. All structures are closed shells, so no path by way of radicals, or of the solid's own electrons and holes, was searched.", "structures_and_vibrations": "B3LYP-D4 in PySCF, in a C-PCM continuum of water with SMD's radii (but at least 2 Å for metals), then converged the lowest candidates, followed each saddle downhill to both its ends by relaxations in short steps, and gave the vibrations, by differences of its forces. Its basis is def2-SVP on H to F, and def2-TZVP on heavier atoms without the main groups' f functions, with diffuse functions on N, chalcogens and halogens. Every structure, vibration and energy here is from DFT or beyond. ", "energies": "Final energies are single points by PySCF, in the def2-TZVPD basis with density fitting, in SMD's continuum of water at 25 °C, with SMD18's radii for Br and I and at least 2 Å for each metal. Elements past Kr have def2's scalar-relativistic core potentials, and there is no other relativity, no spin–orbit coupling and no counterpoise correction. The second continuum is C-PCM, with 1.2 times the van der Waals radii (1.32 Å for H, and at least 2.4 Å for metals) and no surface tensions. The values in a vacuum are on the same structures. There most ions with two or more negative charges don't bind their last electrons, which only the basis holds in. CCSD(T) is a composite estimate of its basis limit in a vacuum, with ωB97M-V's solvation energy added: Hartree–Fock in quadruple zeta, MP2's correlation extrapolated from triple and quadruple zeta (both by PySCF), and Psi4's DLPNO-CCSD(T) less its local MP2 in triple zeta, with its normal cut-offs, but for a tight one on pairs and looser ones on triples. The bases are jun-cc-pV(n+d)Z for H, B to F and Al to Cl, cc-pwCVnZ for the d block, and aug-cc-pwCVnZ less its highest diffuse shell for the heavier p block, with core potentials from Cu on. The d block's outer cores and the heavier p block's d shells are correlated, and other cores are frozen. On 14 small reactions of ours, the local approximation was 0.014 eV (0.6% of their mean size) from canonical CCSD(T) on average, and at most 0.04 eV (3%), and bound every complex a little too weakly.", "charges_and_bond_orders": "Charges, Wiberg's bond orders (both in intrinsic atomic orbitals) and frontier levels are ωB97M-V's in SMD. Atoms are numbered by their lines in that point's own structure, and angles are in degrees.", "free_energies": "A free energy adds to each method's energy the zero-point and thermal terms of a rigid rotor and harmonic oscillator, with Grimme's free-rotor entropy for soft modes, at 1 mol/L. Each state is the lowest arrangement that was found for it, with no symmetry number or entropy of conformers, so values are for one bond. Changes of conformer and of hydrogen bonds, the moves of protons away from an intermediate's centre or within the reactants' and products' complexes, and a metal's uptake of water are all taken to be fast.", "barriers_and_rates": "The barrier is the largest rise in free energy along the path, from the separate reactants, their complex, or any intermediate that is reached before that rise's top. B3LYP-D4, with estimated thermal terms, judges which minima off the path are so reached. But where such a minimum seemed deep enough to raise the barrier, and its way in lay within about 30 kJ/mol of that top, ωB97M-V at 25 °C settles it for all methods. Every method's barrier is along the path that is lowest by ωB97M-V, which needn't be its own lowest. Rates are Eyring's, with no tunnelling or recrossing. The continuum is that of pure water at 25 °C at every temperature, which is a rough stand-in for a hot or concentrated bath, and its own entropy is counted in the energy. Bringing molecules together costs a gas's entropy here, so a barrier from the separate reactants probably grows too fast with temperature, by roughly 15 kJ/mol in 100 K, and these rates give no reliable activation energy."}, "known_errors": "These calculations missed their check against measurements, in every method. On 31 measured rates of molecules in water, ωB97M-V's barriers are 13 kJ/mol (17%) off on average, which is over a hundredfold in rate. It orders 49 of 53 clearly different pairs of molecules' rates rightly, but its differences are about as far off as the measured ones are large. Against 19 etch rates of Si, Ge and their compounds, each taken as one site's barrier, it's 27 kJ/mol (30%) off, and orders only 16 of 21 clear pairs rightly, so it doesn't predict selectivities. Its 22 activation energies are 30 kJ/mol (51%) too low on average. No molecule tested an oxidation, fluoride's attack on Si, or any bond of Si or Ge but Si–O, and nothing tested HfO₂, ZrO₂, a low-k film or any III–V compound but AlN. For Si–Si and Si–H bonds, ωB97M-V's barriers are 4 kJ/mol (5%) off on average against five etch rates of silicon, in baths with no oxidant. In our own tests, three new searches in place of the one, with an earlier and less thorough way of following them up, moved 102 barriers by 4 kJ/mol (6%) on average, 13 of them by over 10, and by at most 26. Converging and vibrating the structures again in a triple-zeta basis on every atom moved 21 smaller cases' barriers by 1.2 kJ/mol (1.4%) on average, and by at most 4. The forces leave out the grid's response. Adding it, on a finer grid, moved 34 structures' free energies by 0.3 kJ/mol on average (0.4% of a typical barrier), and by at most 3.", "separate_reactants": {"about": "The zero of every level is the cluster alone at 1 mol/L, and the etchant together with its waters at 1 mol/L, each in the continuum.", "cluster": {"centre": "Si2", "centre's_charge": 0.55, "centre's_neighbours": [{"atoms": "Si2–Si10", "group": "SiH₂(Si), which leaves", "length_ang": 2.346, "bond_order": 0.97, "charge": 0.21}, {"atoms": "Si2–O1", "group": "OH", "length_ang": 1.681, "bond_order": 0.74, "charge": -0.9, "hydrogen_bonds_accepted": 0, "angle_from_the_leaving_atom": 106}, {"atoms": "Si2–Si3", "group": "SiH₂(Si)", "length_ang": 2.354, "bond_order": 0.95, "charge": 0.19, "angle_from_the_leaving_atom": 109}, {"atoms": "Si2–Si11", "group": "SiH₂(Si)", "length_ang": 2.354, "bond_order": 0.95, "charge": 0.19, "angle_from_the_leaving_atom": 109}], "highest_filled_eV": -9.051, "lowest_empty_eV": 0.163}, "etchant_with_its_waters": {"molecules": "F⁻ + 3 H₂O", "highest_filled_eV": -11.043, "imaginary_modes_counted_as_real_per_cm": ["44i"]}}, "mechanism": "associative: the centre takes a new group, and the bond breaks afterwards", "lowest_path_found": [{"point": "the reactants' complex", "molecules": "Si₁₀H₁₆O + F⁻ + 3 H₂O", "free_energy_at_25_C_kJ_per_mol": {"ωB97M-V": 18.9, "PBE0-D3(BJ)": 15.9, "r²SCAN-D4": 12.7, "LC-ωPBE-D3(BJ)": 21.2, "ωB97M-V in C-PCM": 18.8}, "energy_without_thermal_terms_by_ωB97M-V_kJ_per_mol": -48.7, "centre": "Si2", "centre's_charge": 0.55, "centre's_neighbours": [{"atoms": "Si2–Si10", "group": "SiH₂(Si), which leaves", "length_ang": 2.355, "bond_order": 0.94, "charge": 0.19}, {"atoms": "Si2–O1", "group": "OH", "length_ang": 1.665, "bond_order": 0.77, "charge": -0.91, "hydrogen_bonds_accepted": 1, "angle_from_the_leaving_atom": 112}, {"atoms": "Si2–Si3", "group": "SiH₂(Si)", "length_ang": 2.356, "bond_order": 0.94, "charge": 0.17, "angle_from_the_leaving_atom": 109}, {"atoms": "Si2–Si11", "group": "SiH₂(Si)", "length_ang": 2.349, "bond_order": 0.96, "charge": 0.21, "angle_from_the_leaving_atom": 108}]}, {"point": "saddle 1", "what": "Between the two ends of its descents, Si2–F12 forms.", "unstable_mode_per_cm": "121i", "that_mode_mostly_changes": ["Si2–F12"], "free_energy_at_25_C_kJ_per_mol": {"ωB97M-V": 40.3, "PBE0-D3(BJ)": 50.1, "r²SCAN-D4": 41.4, "LC-ωPBE-D3(BJ)": 54.2, "ωB97M-V in C-PCM": 39.1}, "energy_without_thermal_terms_by_ωB97M-V_kJ_per_mol": -31.2, "centre": "Si2", "centre's_charge": 0.7, "centre's_neighbours": [{"atoms": "Si2–Si10", "group": "SiH₂(Si), which leaves", "length_ang": 2.352, "bond_order": 0.93, "charge": 0.18}, {"atoms": "Si2–O1", "group": "OH", "length_ang": 1.692, "bond_order": 0.72, "charge": -0.9, "hydrogen_bonds_accepted": 0, "angle_from_the_leaving_atom": 119}, {"atoms": "Si2–Si3", "group": "SiH₂(Si)", "length_ang": 2.419, "bond_order": 0.85, "charge": 0.1, "angle_from_the_leaving_atom": 98}, {"atoms": "Si2–Si11", "group": "SiH₂(Si)", "length_ang": 2.352, "bond_order": 0.93, "charge": 0.18, "angle_from_the_leaving_atom": 118}, {"atoms": "Si2–F12", "group": "F", "length_ang": 2.147, "bond_order": 0.19, "charge": -0.66, "hydrogen_bonds_accepted": 2, "angle_from_the_leaving_atom": 86}]}, {"point": "intermediate 1", "what": "an adduct", "molecules": "Si₁₀H₁₆OF⁻ + 3 H₂O", "free_energy_at_25_C_kJ_per_mol": {"ωB97M-V": 31.8, "PBE0-D3(BJ)": 40.1, "r²SCAN-D4": 33.2, "LC-ωPBE-D3(BJ)": 48.5, "ωB97M-V in C-PCM": 26.5}, "energy_without_thermal_terms_by_ωB97M-V_kJ_per_mol": -40.9, "centre": "Si2", "centre's_charge": 0.81, "centre's_neighbours": [{"atoms": "Si2–Si10", "group": "SiH₂(Si), which leaves", "length_ang": 2.494, "bond_order": 0.75, "charge": 0.03}, {"atoms": "Si2–O1", "group": "OH", "length_ang": 1.719, "bond_order": 0.66, "charge": -0.86, "hydrogen_bonds_accepted": 1, "angle_from_the_leaving_atom": 86}, {"atoms": "Si2–Si3", "group": "SiH₂(Si)", "length_ang": 2.359, "bond_order": 0.92, "charge": 0.17, "angle_from_the_leaving_atom": 93}, {"atoms": "Si2–Si11", "group": "SiH₂(Si)", "length_ang": 2.36, "bond_order": 0.91, "charge": 0.15, "angle_from_the_leaving_atom": 93}, {"atoms": "Si2–F12", "group": "F", "length_ang": 1.825, "bond_order": 0.36, "charge": -0.65, "hydrogen_bonds_accepted": 1, "angle_from_the_leaving_atom": 174}]}, {"point": "held point 1", "what": "No lower saddle was found for this part, in which Si2–Si10 breaks. In its place this is the structure relaxed with Si2–Si10 held apart, from which DFT falls to the bonded side when it's let go.", "force_left_on_that_bond_eV_per_ang": 0.02, "free_energy_at_25_C_kJ_per_mol": {"ωB97M-V": 53.9, "PBE0-D3(BJ)": 66.9, "r²SCAN-D4": 58.1, "LC-ωPBE-D3(BJ)": 86.1, "ωB97M-V in C-PCM": 46.1}, "energy_without_thermal_terms_by_ωB97M-V_kJ_per_mol": -15.4, "centre": "Si2", "centre's_charge": 1.12, "centre's_neighbours": [{"atoms": "Si2–Si10", "group": "SiH₂(Si), which leaves", "length_ang": 4.219, "bond_order": 0, "charge": -0.35}, {"atoms": "Si2–O1", "group": "OH", "length_ang": 1.648, "bond_order": 0.8, "charge": -0.89, "hydrogen_bonds_accepted": 1, "angle_from_the_leaving_atom": 97}, {"atoms": "Si2–Si3", "group": "SiH₂(Si)", "length_ang": 2.351, "bond_order": 0.94, "charge": 0.18, "angle_from_the_leaving_atom": 68}, {"atoms": "Si2–Si11", "group": "SiH₂(Si)", "length_ang": 2.357, "bond_order": 0.93, "charge": 0.15, "angle_from_the_leaving_atom": 68}, {"atoms": "Si2–F12", "group": "F", "length_ang": 1.655, "bond_order": 0.57, "charge": -0.6, "hydrogen_bonds_accepted": 0, "angle_from_the_leaving_atom": 156}]}, {"point": "intermediate 2", "what": "an intermediate with the bond broken and a new group on the centre", "molecules": "Si₁₀H₁₆OF⁻ + 3 H₂O", "free_energy_at_25_C_kJ_per_mol": {"ωB97M-V": 45.9, "PBE0-D3(BJ)": 58.4, "r²SCAN-D4": 52.8, "LC-ωPBE-D3(BJ)": 75.8, "ωB97M-V in C-PCM": 40.5}, "energy_without_thermal_terms_by_ωB97M-V_kJ_per_mol": -20.9, "centre": "Si2", "centre's_charge": 1.11, "centre's_neighbours": [{"atoms": "Si2–Si10", "group": "SiH₂(Si), which leaves", "length_ang": 3.888, "bond_order": 0, "charge": -0.28}, {"atoms": "Si2–O1", "group": "OH", "length_ang": 1.649, "bond_order": 0.79, "charge": -0.89, "hydrogen_bonds_accepted": 1, "angle_from_the_leaving_atom": 78}, {"atoms": "Si2–Si3", "group": "SiH₂(Si)", "length_ang": 2.363, "bond_order": 0.93, "charge": 0.16, "angle_from_the_leaving_atom": 74}, {"atoms": "Si2–Si11", "group": "SiH₂(Si)", "length_ang": 2.359, "bond_order": 0.94, "charge": 0.18, "angle_from_the_leaving_atom": 78}, {"atoms": "Si2–F12", "group": "F", "length_ang": 1.658, "bond_order": 0.57, "charge": -0.6, "hydrogen_bonds_accepted": 0, "angle_from_the_leaving_atom": 176}]}, {"point": "saddle 2", "what": "Between the two ends of its descents, H16 moves from O1 to Si10.", "unstable_mode_per_cm": "626i", "that_mode_mostly_changes": ["O1–H16", "Si10–H16"], "free_energy_at_25_C_kJ_per_mol": {"ωB97M-V": 64.1, "PBE0-D3(BJ)": 70.0, "r²SCAN-D4": 55.2, "LC-ωPBE-D3(BJ)": 90.7, "ωB97M-V in C-PCM": 57.5}, "energy_without_thermal_terms_by_ωB97M-V_kJ_per_mol": 8.9, "centre": "Si2", "centre's_charge": 1.14, "centre's_neighbours": [{"atoms": "Si2–Si10", "group": "SiH₂(Si), which leaves", "length_ang": 4.114, "bond_order": 0, "charge": -0.16}, {"atoms": "Si2–O1", "group": "OH", "length_ang": 1.633, "bond_order": 0.81, "charge": -0.92, "hydrogen_bonds_accepted": 2, "angle_from_the_leaving_atom": 40}, {"atoms": "Si2–Si3", "group": "SiH₂(Si)", "length_ang": 2.371, "bond_order": 0.92, "charge": 0.14, "angle_from_the_leaving_atom": 77}, {"atoms": "Si2–Si11", "group": "SiH₂(Si)", "length_ang": 2.352, "bond_order": 0.92, "charge": 0.15, "angle_from_the_leaving_atom": 111}, {"atoms": "Si2–F12", "group": "F", "length_ang": 1.647, "bond_order": 0.6, "charge": -0.59, "hydrogen_bonds_accepted": 0, "angle_from_the_leaving_atom": 136}], "other_changing_bonds": [{"atoms": "O1–H16", "length_ang": 1.157, "bond_order": 0.46}, {"atoms": "Si10–H16", "length_ang": 1.907, "bond_order": 0.44}]}, {"point": "the products' complex", "molecules": "Si₁₀H₁₆OF⁻ + 3 H₂O", "free_energy_at_25_C_kJ_per_mol": {"ωB97M-V": -47.0, "PBE0-D3(BJ)": -23.6, "r²SCAN-D4": -42.0, "LC-ωPBE-D3(BJ)": -27.0, "ωB97M-V in C-PCM": -45.8}, "energy_without_thermal_terms_by_ωB97M-V_kJ_per_mol": -100.0, "centre": "Si2", "centre's_charge": 1.16, "centre's_neighbours": [{"atoms": "Si2–Si10", "group": "SiH₃(Si), which leaves", "length_ang": 4.934, "bond_order": 0, "charge": 0.41}, {"atoms": "Si2–O1", "group": "O", "length_ang": 1.596, "bond_order": 0.96, "charge": -1.03, "hydrogen_bonds_accepted": 3}, {"atoms": "Si2–Si3", "group": "SiH₂(Si)", "length_ang": 2.367, "bond_order": 0.89, "charge": 0.12}, {"atoms": "Si2–Si11", "group": "SiH₂(Si)", "length_ang": 2.366, "bond_order": 0.9, "charge": 0.12}, {"atoms": "Si2–F12", "group": "F", "length_ang": 1.656, "bond_order": 0.57, "charge": -0.6, "hydrogen_bonds_accepted": 0}], "imaginary_modes_counted_as_real_per_cm": ["22i"]}], "barrier": {"at_25_C_kJ_per_mol": {"ωB97M-V": 64.1, "PBE0-D3(BJ)": 70.0, "r²SCAN-D4": 58.1, "LC-ωPBE-D3(BJ)": 90.7, "ωB97M-V in C-PCM": 57.5}, "range_over_the_methods_kJ_per_mol": 33.2, "that_range_as_percent_of_ωB97M-V's_barrier": 52, "by_ωB97M-V_it_runs": "from the separate reactants to saddle 2", "its_parts_by_ωB97M-V_kJ_per_mol": {"energy_in_a_vacuum": -100.0, "the_continuum": 108.9, "zero_point_energy": -4.0, "thermal_enthalpy": -1.4, "minus_T_times_entropy": 60.7}, "the_same_rise_by_the_structures'_B3LYP-D4_kJ_per_mol": 76.4}, "rates": [{"celsius": 25, "barrier_by_ωB97M-V_kJ_per_mol": 64.1, "log10_of_the_rate_per_second_with_1_mol_per_L_of_etchant": {"ωB97M-V": 1.6, "PBE0-D3(BJ)": 0.5, "r²SCAN-D4": 2.6, "LC-ωPBE-D3(BJ)": -3.1, "ωB97M-V in C-PCM": 2.7}, "log10_of_the_dilute_rate_constant_from_the_separate_reactants_by_ωB97M-V_L_per_mol_s": 1.6}, {"celsius": 80, "barrier_by_ωB97M-V_kJ_per_mol": 75.4, "log10_of_the_rate_per_second_with_1_mol_per_L_of_etchant": {"ωB97M-V": 1.7, "PBE0-D3(BJ)": 0.9, "r²SCAN-D4": 2.6, "LC-ωPBE-D3(BJ)": -2.2, "ωB97M-V in C-PCM": 2.7}}], "net_reaction": {"about": "That bond's reaction with the neutral reagent, between separate molecules in the continuum with no explicit water, each at 1 mol/L but for water, which is pure. Against eight measured equilibria, ωB97M-V's net reactions are 28 kJ/mol (109%) too favourable for the four in which HF replaces a borate's OH, and 6 (47%) off on average for the rest. Against the NBS tables (Wagman et al., J. Phys. Chem. Ref. Data 11, Suppl. 2, 1982), ωB97M-V in SMD hydrates a lone HF 14 kJ/mol (43%) too weakly, and a water 4 kJ/mol (16%) too strongly, which by itself makes the side with HF too high.", "smiles": "F + O[Si]12[SiH2][SiH]3[SiH2][SiH]([SiH2][SiH]([SiH2]3)[SiH2]1)[SiH2]2 >> O[Si]1(F)[SiH2][SiH]2[SiH2][SiH]([SiH3])[SiH2][SiH]([SiH2]2)[SiH2]1", "free_energy_at_25_C_kJ_per_mol": {"ωB97M-V": -91.9, "PBE0-D3(BJ)": -67.5, "r²SCAN-D4": -83.9, "LC-ωPBE-D3(BJ)": -76.0, "CCSD(T)": -79.9, "ωB97M-V in C-PCM": -90.2}, "energy_without_thermal_terms_by_ωB97M-V_kJ_per_mol": -122.4}, "starts_in_the_search": 9081, "series": ["A bond at a corner of a ten-atom cage cut from silicon and capped with H, as on a (111) face, in which what changes is the centre's groups", "Si–Si bonds of a centre with OH in cages cut from silicon, in which what changes is the site", "M(OH)–M′ in a ten-atom cage, as on a (111) face, in which what changes is the elements", "Si(OH)–Si at a corner of a ten-atom cage cut from silicon and capped with H, as on a (111) face with each etchant"], "structures_ang": {"the separate cluster": ["O -0.204 -1.137 -3.693", "Si -0.153 -0.662 -2.081", "Si -1.852 0.890 -1.586", "Si -1.662 1.619 0.638", "Si -1.861 -0.221 2.080", "Si -0.174 -1.782 1.607", "Si 1.921 -0.771 1.915", "Si 2.133 1.068 0.473", "Si 0.438 2.621 0.945", "Si 1.940 0.347 -1.755", "Si -0.368 -2.497 -0.622", "H -1.012 -1.572 -4.009", "H -1.753 2.056 -2.509", "H -3.186 0.258 -1.796", "H -2.740 2.609 0.932", "H -3.199 -0.854 1.909", "H -1.745 0.231 3.494", "H -0.305 -2.957 2.518", "H 2.060 -0.318 3.327", "H 3.004 -1.756 1.640", "H 3.468 1.706 0.664", "H 0.571 3.803 0.047", "H 0.571 3.095 2.350", "H 3.023 -0.627 -2.067", "H 2.088 1.509 -2.676", "H 0.688 -3.506 -0.920", "H -1.691 -3.151 -0.827"], "the reactants' complex": ["O -2.507 0.994 0.506", "Si -1.147 0.249 -0.101", "Si 0.531 0.034 1.538", "Si 2.395 -1.096 0.664", "Si 1.739 -3.237 -0.037", "Si 0.075 -3.055 -1.681", "Si 0.939 -1.873 -3.514", "Si 1.598 0.272 -2.831", "Si 3.249 0.084 -1.175", "Si -0.256 1.410 -1.947", "Si -1.774 -1.902 -0.806", "F -2.122 3.114 1.768", "O -3.350 -0.174 2.968", "O 0.111 4.323 1.160", "O -1.933 1.984 4.105", "H -2.366 1.883 0.989", "H 0.004 -0.726 2.706", "H 0.953 1.376 2.030", "H 3.449 -1.216 1.714", "H 2.911 -3.973 -0.589", "H 1.219 -4.012 1.125", "H -0.352 -4.416 -2.118", "H 2.107 -2.605 -4.079", "H -0.095 -1.768 -4.582", "H 2.140 1.027 -3.999", "H 4.437 -0.628 -1.725", "H 3.690 1.441 -0.746", "H -1.299 1.561 -3.001", "H 0.164 2.782 -1.539", "H -2.836 -1.804 -1.847", "H -2.339 -2.664 0.344", "H -2.861 0.503 3.486", "H -3.179 0.106 2.045", "H 0.407 3.929 0.326", "H -0.738 3.851 1.373", "H -1.961 2.457 3.226", "H -0.999 1.770 4.247"], "saddle 1": ["O 1.855 -2.297 1.569", "Si 0.987 -1.235 0.579", "Si -0.325 -3.033 -0.367", "Si -1.932 -2.432 -1.976", "Si -0.889 -1.334 -3.764", "Si 0.384 0.435 -2.899", "Si -1.059 1.949 -1.837", "Si -2.230 0.866 -0.118", "Si -3.449 -0.910 -1.042", "Si -0.777 0.006 1.519", "Si 1.972 -0.450 -1.407", "F 2.279 0.185 1.540", "O 2.194 0.875 4.068", "O 1.336 3.445 3.565", "O 2.016 2.763 0.870", "H 2.520 -1.820 2.092", "H -1.069 -3.788 0.692", "H 0.548 -4.056 -1.026", "H -2.674 -3.623 -2.489", "H -1.900 -0.826 -4.734", "H 0.006 -2.271 -4.502", "H 1.092 1.134 -4.014", "H -2.033 2.478 -2.836", "H -0.299 3.113 -1.302", "H -3.168 1.837 0.523", "H -4.257 -1.565 0.027", "H -4.400 -0.411 -2.077", "H -0.362 1.128 2.403", "H -1.596 -0.916 2.365", "H 3.044 0.564 -1.213", "H 2.609 -1.607 -2.107", "H 2.211 0.556 3.126", "H 1.527 0.327 4.506", "H 1.591 2.526 3.827", "H 0.371 3.467 3.650", "H 1.744 3.120 1.740", "H 2.133 1.801 1.050"], "intermediate 1": ["O 1.758 1.341 1.722", "Si 1.228 0.253 0.502", "Si 1.910 -2.005 0.561", "Si 0.405 -3.462 -0.510", "Si -0.287 -2.565 -2.562", "Si -1.487 -0.580 -2.220", "Si -3.288 -0.991 -0.778", "Si -2.410 -1.680 1.282", "Si -1.455 -3.781 0.879", "Si -0.738 -0.172 1.977", "Si -0.112 1.071 -1.261", "F 2.737 0.678 -0.432", "O 3.344 3.290 -1.041", "O 0.307 3.652 2.012", "O 1.025 4.733 -0.402", "H 2.636 1.713 1.538", "H 3.260 -2.253 -0.029", "H 1.998 -2.457 1.984", "H 1.081 -4.772 -0.757", "H 0.902 -2.296 -3.422", "H -1.137 -3.554 -3.287", "H -1.999 -0.093 -3.537", "H -4.083 0.263 -0.626", "H -4.200 -2.023 -1.350", "H -3.525 -1.827 2.268", "H -1.007 -4.417 2.152", "H -2.435 -4.710 0.245", "H -1.496 1.088 2.293", "H -0.329 -0.679 3.332", "H 0.655 1.709 -2.372", "H -1.031 2.126 -0.736", "H 3.124 2.356 -0.849", "H 2.528 3.791 -0.817", "H -0.631 3.408 2.046", "H 0.788 2.790 1.963", "H 0.727 4.390 0.478", "H 1.235 5.666 -0.250"], "held point 1": ["O 1.724 -1.685 2.146", "Si 0.245 -1.466 1.453", "Si -0.882 0.307 2.508", "Si -2.873 0.816 1.356", "Si -3.406 -0.916 -0.137", "Si -1.782 -1.047 -1.827", "Si -1.660 1.023 -2.923", "Si -1.015 2.722 -1.443", "Si -2.722 2.828 0.160", "Si 1.060 2.226 -0.421", "Si 0.287 -1.676 -0.894", "F -0.677 -2.768 1.890", "O 3.445 -3.200 0.825", "O 3.336 0.559 1.432", "O 4.392 -1.040 -0.546", "H 2.360 -2.314 1.687", "H -1.268 -0.229 3.850", "H -0.031 1.500 2.734", "H -3.964 0.914 2.373", "H -3.522 -2.216 0.583", "H -4.733 -0.631 -0.754", "H -2.187 -2.110 -2.794", "H -2.989 1.280 -3.557", "H -0.681 0.892 -4.043", "H -1.144 3.995 -2.235", "H -2.465 3.926 1.140", "H -4.065 3.102 -0.435", "H 1.886 2.454 -1.688", "H 1.244 3.627 0.163", "H 1.428 -0.967 -1.524", "H 0.475 -3.137 -1.156", "H 3.005 -3.826 0.230", "H 3.822 -2.496 0.235", "H 2.606 1.018 0.940", "H 2.863 -0.175 1.877", "H 4.050 -0.396 0.126", "H 3.836 -0.893 -1.328"], "intermediate 2": ["O -0.307 -1.209 -2.739", "Si 0.181 -1.766 -1.265", "Si 2.124 -0.677 -0.479", "Si 2.215 -0.421 1.859", "Si 0.901 -2.061 2.895", "Si -1.357 -1.690 2.388", "Si -1.992 0.474 3.046", "Si -0.730 2.079 1.896", "Si 1.495 1.709 2.539", "Si -0.866 1.890 -0.459", "Si -1.713 -2.100 0.101", "F 0.717 -3.311 -1.539", "O 1.337 0.307 -4.132", "O -2.707 0.184 -3.109", "O 1.035 2.803 -3.075", "H 0.323 -0.650 -3.288", "H 3.289 -1.518 -0.889", "H 2.285 0.640 -1.148", "H 3.639 -0.616 2.268", "H 1.314 -3.419 2.437", "H 1.106 -2.008 4.371", "H -2.179 -2.688 3.139", "H -3.444 0.632 2.737", "H -1.871 0.537 4.535", "H -1.110 3.421 2.448", "H 2.405 2.719 1.922", "H 1.697 1.803 4.016", "H -2.371 1.629 -0.537", "H -0.475 0.413 -0.386", "H -2.084 -3.542 -0.038", "H -2.863 -1.309 -0.408", "H 1.247 1.232 -3.780", "H 1.080 0.362 -5.065", "H -1.884 -0.340 -2.985", "H -2.776 0.701 -2.289", "H 0.464 2.659 -2.268", "H 1.876 3.133 -2.719"], "saddle 2": ["O 1.010 1.045 -1.248", "Si -0.295 1.907 -0.780", "Si -2.348 0.885 -1.385", "Si -3.342 -0.504 0.234", "Si -3.030 0.342 2.398", "Si -0.729 0.576 2.786", "Si 0.441 -1.432 2.376", "Si -0.178 -2.747 0.520", "Si -2.510 -2.695 0.292", "Si 0.810 -1.992 -1.489", "Si -0.101 2.441 1.502", "F -0.258 3.314 -1.636", "O 2.540 1.580 -3.486", "O 4.687 0.290 -2.159", "O 3.309 0.782 0.257", "H 0.885 -0.086 -1.454", "H -3.302 2.007 -1.629", "H -2.189 0.152 -2.672", "H -4.804 -0.539 -0.074", "H -3.643 -0.605 3.373", "H -3.697 1.663 2.571", "H -0.510 0.930 4.221", "H 1.896 -1.101 2.297", "H 0.271 -2.229 3.628", "H 0.152 -4.146 0.951", "H -3.204 -3.377 1.424", "H -2.910 -3.414 -0.952", "H 2.145 -2.702 -1.425", "H 0.077 -2.849 -2.496", "H -1.024 3.558 1.853", "H 1.290 2.879 1.803", "H 1.950 1.473 -2.703", "H 2.689 2.535 -3.558", "H 4.014 0.735 -2.719", "H 4.310 0.379 -1.257", "H 3.140 0.046 0.865", "H 2.459 0.902 -0.231"]}, "run_times": ["search by a learned potential (OrbMol-v2) plus a model of solvation (37 atoms): 889 s on 32 vCPUs (AMD EPYC).", "convergence of saddles, with the descents to their ends, by B3LYP-D4 in C-PCM water, in PySCF, 4 runs (37 atoms): 1,710 to 4,173 s each on 16 vCPUs (AMD EPYC, Intel Xeon).", "relaxation of the lowest candidates by B3LYP-D4 in C-PCM water, in PySCF, 6 runs (27 to 37 atoms): 78 to 1,770 s each on 16 vCPUs (AMD EPYC, Intel Xeon).", "vibrations by B3LYP-D4 in C-PCM water, in PySCF, 16 runs (27 to 37 atoms): 783 to 1,708 s each on 32 vCPUs (AMD EPYC, Intel Xeon).", "search by a learned potential (OrbMol-v2) plus a model of solvation, 3 runs (10 to 29 atoms): 60 to 178 s each on 16 vCPUs (AMD EPYC, Intel Xeon).", "relaxation of the lowest candidates by B3LYP-D4 in C-PCM water, in PySCF, 2 runs (2 to 10 atoms): 12 to 149 s each on 4 vCPUs (AMD EPYC, Intel Xeon).", "vibrations by B3LYP-D4 in C-PCM water, in PySCF, 2 runs (2 to 10 atoms): 7 to 75 s each on 4 vCPUs (AMD EPYC, Intel Xeon).", "search by a learned potential (OrbMol-v2) plus a model of solvation (2 atoms): 11 s on 4 vCPUs (AMD EPYC).", "def2-TZVPD single points in PySCF, in four functionals in SMD water, and in ωB97M-V also in C-PCM and a vacuum, 7 runs (37 atoms): 641 to 945 s each on 16 vCPUs (AMD EPYC).", "def2-TZVPD single points in PySCF, in four functionals in SMD water, and in ωB97M-V also in C-PCM and a vacuum, 2 runs (27 to 29 atoms): 598 to 718 s each on 8 vCPUs (AMD EPYC).", "def2-TZVPD single points in PySCF, in four functionals in SMD water, and in ωB97M-V also in C-PCM and a vacuum, 2 runs (2 to 10 atoms): 11 to 136 s each on 4 vCPUs (AMD EPYC, Intel Xeon)."]}